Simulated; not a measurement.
{"formula": "VWCrMn", "space_group": "F-43m", "property": "orbital make-up of the electronic states", "method": {"name": "r²SCAN, with Löwdin's projections of the states", "program": "our DFT code", "known_error": "In our tests on 61 crystals, our DFT code and VASP agreed within 0.05 eV on a centre and 1 point on a share nine times in ten, but another choice of orbitals often changes a share by 10 to 60% of itself, and typically moves a centre by 0.1 eV, or by 0.3 for an early metal's d and 0.7 for a metal's p."}, "notes": ["Our DFT code projects the states on free atoms' orbitals, made orthogonal by Löwdin's method, and our own script averages over energy, so counts and shares are approximate.", "A shell's centre is the mean energy of the middle 80% of its filled states, over all its element's atoms, and its marks are the means around their 10% and 90% points. Its count includes its share of the bonds, so a formally empty shell has one too.", "Energies are from the Fermi level, and states are counted down to −12 eV, or −17 for V 3d, W 5d and Cr 3d. A shell may have gaps between its marks, so its centre is a mean and needn't be a level. Weight in a distant band can pull a mark far out, and the centre too.", "Densities of states are of both spins, and are converged to about 5%, except beside narrow peaks and in dips. Those at the Fermi level are averaged over about 0.1 eV, so beside a steep edge they take in its tail.", "The rest of the states lies in shells that aren't named, such as most elements' outer s, or in no orbital, as between the atoms. Most metals' empty p shells aren't projected on, so their neighbours' counts and shares take in part of that weight.", "These states are calculated without spin–orbit coupling, which would split W 5d.", "The remaining notes are on the crystal's structure and ground state.", "r²SCAN puts the magnetic metals Cr, Fe and Co too low in energy beside many of their compounds, so one that has been made can seem unstable, most of all where that element is among its competing phases.", "r²SCAN can give a metal moments that are too large, or that the real one lacks, and can choose the wrong order."], "structure": {"cell": {"a": 5.912}, "sites": [["V", "4a", 0, 0, 0], ["W", "4b", 0.5, 0.5, 0.5], ["Cr", "4c", 0.25, 0.25, 0.25], ["Mn", "4d", 0.75, 0.75, 0.75]], "relaxed_in": "r²SCAN", "starting_structure": "a calculated one from the Alexandria database"}, "values": {"filled_shells": {"V 3d": {"electrons_per_atom": 3.8, "centre_eV": -2.33, "lower_mark_eV": -4.4, "upper_mark_eV": -0.9}, "W 5d": {"electrons_per_atom": 5.0, "centre_eV": -3.21, "lower_mark_eV": -4.7, "upper_mark_eV": -1.4}, "Cr 3d": {"electrons_per_atom": 5.2, "centre_eV": -2.27, "lower_mark_eV": -4.3, "upper_mark_eV": -1.0}, "Mn 3d": {"electrons_per_atom": 5.9, "centre_eV": -2.53, "lower_mark_eV": -4.2, "upper_mark_eV": -1.1}}, "states_at_the_fermi_level_per_eV_per_atom": 0.36, "mean_states_per_eV_per_atom_in_ranges_from_the_fermi_level": {"−1.5 to 0 eV": 0.81, "−0.3 to 0 eV": 0.35, "0 to 0.3 eV": 0.46, "0 to 1.5 eV": 1.33}, "shares_at_the_fermi_level_percent": {"V 3d": 25, "Cr 3d": 23, "Mn 3d": 21, "W 5d": 18, "the rest": 13}, "states_at_the_fermi_level_per_eV_per_atom_of_its_element": {"V 3d": 0.36, "W 5d": 0.25, "Cr 3d": 0.33, "Mn 3d": 0.3}}, "ground_state": {"method": "r²SCAN", "program": "our DFT code", "energy_above_hull_meV_per_atom": 137, "magnetic_order": "ferrimagnetic"}, "notes_on_the_results": {"notes": ["Within 1.5 eV of the Fermi level the density of states, per eV and atom and averaged over about 0.1 eV, is highest (1.98) at +1.25 eV. Within 1.5 eV of the Fermi level it is lowest (0.29) at −0.35 eV."]}, "run_times": {"this_property": ["Our DFT code, r²SCAN single point with density of states (4 atoms, 10×10×10 k-mesh, 19×19×19 k-mesh for the density of states, spin-polarised): 51 s on 4 vCPUs (AMD EPYC)."]}}